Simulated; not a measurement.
{"formula": "Sr2Pd2Si", "space_group": "C2/c", "property": "optical response and colour of a metal", "method": {"name": "r²SCAN", "program": "dft", "known_error": "In our tests on 21 metals, its reflectance near 633 nm missed the measured one by 4 percentage points in the median, but by 19 to 28 in copper, TiN and AuAl₂, and in an earlier test by 38 in VN."}, "notes": ["The spectrum is that of independent particles, without local fields or spin–orbit coupling. The free electrons' damping isn't calculated, but taken as 0.1 eV. The transitions between bands are smeared by 0.1 eV, and their lifetimes, which would smooth peaks and dips, are left out.", "A reflectance is a flat surface's at normal incidence, and the colour is that of its mirror reflection in daylight. They and ε are means over polarisations. The film is free-standing and has that mean ε, and the sunlight is AM1.5G. The sphere is far smaller than the wavelength, and a value for a range is a mean over photon energy.", "The lowest plasmon is taken as the first energy at which ε₁ rises through zero with an ε₂ under 2, or under 5 if that zero is sharp. The strongest peak of energy loss can lie far higher. Over 8 eV ε₁ often grazes zero, so the plasmon can be many eV wide, and another zero could have counted. Its energy hasn't been tested against measurement."], "caution": "The crystal's structure or ground state is in some doubt; see the notes after the results.", "values": {"unscreened_plasma_energy_of_free_electrons_eV": 2.77, "least_unscreened_plasma_energy_over_polarisations_eV": 1.82, "polarisation_of_plasmon_and_onset": "in the direction in which the crystal conducts best", "lowest_plasmon_eV": 11.15, "interband_onset_eV": null, "reflectance_percent": {"450 nm": 49, "550 nm": 56, "633 nm": 59, "650 nm": 59}, "permittivity_at_633_nm": {"ε1": -3.8, "ε2": 14}, "interband_ε2": {"0.5 eV": 53, "0.75 eV": 25, "1 eV": 24, "1.25 eV": 21, "1.5 eV": 17, "2 eV": 14, "3 eV": 6.5, "5 eV": 5.2}, "plasmonic_quality_−ε1/ε2_at_633_nm": 0.26, "colour_CIELAB": {"L*": 80, "a*": 0, "b*": 7, "C*": 7}, "sunlight_absorbed_by_an_opaque_piece_percent": 45, "daylight_through_a_10_nm_film_percent": 37, "width_of_hyperbolic_range_eV": 0.01, "absorption_of_a_small_sphere_in_water_um2_per_um3": {"400 to 700 nm": 28, "700 to 1350 nm": 5.2}, "mean_interband_ε2_from_800_to_2500_nm": 25}, "structure": {"cell": {"a": 10.024, "b": 5.951, "c": 8.041, "beta": 101.57}, "sites": [["Sr", "8f", 0.1535, 0.1224, 0.1525], ["Pd", "8f", 0.1183, 0.3742, 0.5045], ["Si", "4e", 0, 0.5947, 0.25]], "relaxed_in": "r²SCAN", "starting_structure": "a calculated one from the Alexandria database"}, "ground_state": {"method": "r²SCAN", "program": "dft", "energy_above_hull_meV_per_atom": 51, "magnetic_order": "none"}, "notes_on_the_results": {"notes": ["The free electrons' plasma energy is 2.77 eV (4.0 at 6° from c, 1.9 along b and 1.8 nearly perpendicular to the bc plane). The plasmon is given for light polarised in the direction in which the crystal conducts best. That polarisation's ε₁ first rises through zero at 3.58 eV, but with an ε₂ of 3.8 that is too damped to count as a plasmon. With such a loss a zero counts only if its width is under a fifth of its energy, and this one's width is 1.30 eV. The lowest zero that is sharp, or has little loss, is the plasmon at 11.15 eV.", "Up to 8 eV, the mean ε₂ of the transitions between bands has a local peak of 7.5 at 4.6 eV. For light polarised in the direction in which the crystal conducts best, the ε₂ of the transitions between bands is already over 1 at 0.3 eV, the lowest energy that is looked at, so no onset is given. A clear window, in which it stays under 1 just above the plasmon, is looked for only where the plasmon lies under 5 eV.", "At 633 nm, by axis, ε is −15 + 9.0i at 6° from c, 0.65 + 16i nearly perpendicular to the bc plane and 2.8 + 19i along b. Depending on the polarisation, the reflectance runs from 49 to 78%, a contrast of 29 points.", "The absorption of a small sphere of it in water has no strong, clear peak between 0.5 and 5 eV, but rises to 81 μm² per μm³ by 5 eV. The sphere's plasmon needs ε₁ near −3.5 and a small ε₂.", "From 0.64 eV to 2.49 eV, ε₁ is negative for one polarisation and positive for another, and that is the widest of several such stretches. But to count as hyperbolic it has to be larger in size than ε₂ in both, and no such range is 0.05 eV wide. Within that stretch it comes nearest at 1.39 eV, where ε is −26 + 26i at 6° from c and 12 + 12i along b.", "The remaining notes are on the crystal's structure and ground state.", "The crystal lies 51 meV per atom above another structure of this formula, one built by analogy with a form of Sr₂Pd₂Al, in space group Fdd2."]}, "run_times": {"this_property": ["r²SCAN single point with independent-particle optics (10 atoms, 288 k-points, 144-point k-mesh for the optics, 167 bands, k·p interpolation between the k-points): 80 s on 16 vCPUs (AMD EPYC)."]}}